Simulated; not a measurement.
{"formula": "Au6Ga2Sb", "space_group": "C2/m", "property": "relaxed structure and formation energy", "method": {"name": "r²SCAN", "program": "dft", "known_error": "On alloys and other crystals with few anions or none in our tests, it missed measured formation enthalpies by 0.05 eV per atom and volumes by 1.5% on average. Its competing phases and elements may have used any of our builds. Put on one zero, their energies agreed within 0.13 meV per atom in nine of ten, but about one magnetic run in fifty ended in another state."}, "notes": ["The values with spin–orbit coupling rest on a further run, with no atom moved. All the others leave it out.", "The hull is built from a list of measured and predicted phases of these elements, in the same method. Most of those were relaxed by a learned potential and then loosely by DFT, which in a few left the potential's cell as it was.", "In our tests the cohesive energies of 22 transition metals missed by 0.4 eV per atom on average, and a compound carries its elements' errors in proportion.", "The states at the Fermi level are averaged over about 0.1 eV.", "A label such as Au1 counts that element's sites, in the structure's order.", "The formation energy is relative to fcc Au, α-Ga and rhombohedral Sb.", "Our list of phases has no other structure of this formula, so none was compared."], "values": {"formation_energy_eV_per_atom": -0.036, "energy_above_hull_meV_per_atom": 78, "cohesive_energy_eV_per_atom": 3.23, "band_gap_eV": 0.0, "states_at_fermi_level_per_eV_per_atom": 0.31, "unenhanced_sommerfeld_coefficient_mJ_per_K2_per_mol_of_atoms": 0.73, "density_g_per_cm3": 13.74, "volume_Å3_per_atom": 19.38, "magnetic_order": "none", "formation_energy_with_spin_orbit_eV_per_atom": -0.033, "band_gap_with_spin_orbit_eV": 0.0, "states_at_fermi_level_with_spin_orbit_per_eV_per_atom": 0.32, "dimensions_of_bonding": 3, "is_polar": false, "nearest_neighbours_Å": {"Au–Ga": 2.62, "Au–Au": 2.81, "Au–Sb": 2.85}, "neighbours": {"Au1": "4 Ga (2 at 2.63 and 2 at 2.96 Å) and 5 Au (2 at 2.81, 1 at 2.82 and 2 at 2.95 Å)", "Au2": "3 Ga (1 at 2.62 and 2 at 2.65 Å), 1 Sb at 2.85 Å and 3 Au (1 at 2.86 and 2 at 2.95 Å)", "Au3": "5 Au (2 at 2.81, 2 at 2.82 and 1 at 2.86 Å) and 2 Sb at 2.85 Å", "Ga": "7 Au at 2.62 to 2.96 Å and 2 Ga at 3.24 Å", "Sb": "6 Au at 2.85 Å [octahedron, angles 76 to 104°]"}, "shortest_distances_of_other_pairs_Å": {"Sb–Sb": 3.5}, "lowest_mixture_of_other_formulas": [{"formula": "Au3Ga2", "space_group": "Pnma", "share_of_atoms": 0.556, "formation_energy_eV_per_atom": -0.187, "structure_is_from": "Alexandria"}, {"formula": "Au", "share_of_atoms": 0.278}, {"formula": "AuSb2", "space_group": "Pa-3", "share_of_atoms": 0.167, "formation_energy_eV_per_atom": -0.059, "structure_is_from": "the Materials Project"}], "energy_above_that_mixture_meV_per_atom": 78}, "structure": {"cell": {"a": 11.262, "b": 3.499, "c": 9.581, "beta": 112.48}, "sites": [["Au", "4i", 0.0701, 0, 0.6575], ["Au", "4i", 0.2057, 0, 0.2892], ["Au", "4i", 0.3453, 0, 0.0944], ["Ga", "4i", 0.381, 0, 0.5642], ["Sb", "2a", 0, 0, 0]], "relaxed_in": "r²SCAN", "before_relaxation": {"source": "a calculated one from the Alexandria database", "space_group": "C2/m", "cell": {"a": 11.386, "b": 3.533, "c": 9.674, "beta": 112.14}, "sites": [["Au", "4i", 0.0727, 0, 0.6579], ["Au", "4i", 0.2046, 0, 0.2873], ["Au", "4i", 0.3451, 0, 0.093], ["Ga", "4i", 0.3818, 0, 0.5645], ["Sb", "2a", 0, 0, 0]]}}, "notes_on_the_results": {"notes": ["DFT reaches this structure both by itself and after a learned potential has taken the relaxation's first steps. No distortion of lower symmetry was looked for, except any that an order of spins or orbitals brings, so the crystal may be unstable against one.", "No lower state came from starting with parallel spins."]}, "run_times": {"relaxation_and_ground_state": ["The learned potential PET-MAD, first guess at the structure, which DFT may not use (9 atoms): 12 s on 4 vCPUs (AMD EPYC).", "r²SCAN single point, 3 runs (9 atoms): from 10 s (54 k-points, spin-polarised) to 13 s (200 k-points, light settings) on 4 vCPUs (AMD EPYC), summing to 36 s.", "r²SCAN single point, 3 runs (9 atoms): from 7 s (200 k-points, spin-polarised, light settings) to 10 s (540 k-points) on 16 vCPUs (AMD EPYC), summing to 26 s.", "r²SCAN relaxation, 3 runs (9 atoms): from 9 s (120 k-points, 4 steps) to 30 s (540 k-points, 7 steps) on 16 vCPUs (AMD EPYC), summing to 54 s.", "r²SCAN single point with band energies (9 atoms, 288 k-points, bands at 420 k-points): 20 s on 16 vCPUs (AMD EPYC).", "r²SCAN single point with density of states (9 atoms, 135 k-points, 1,080-point k-mesh for the density of states): 15 s on 16 vCPUs (AMD EPYC).", "r²SCAN+SOC single point with density of states (9 atoms, 135 k-points, 1,080-point k-mesh for the density of states): 46 s on 16 vCPUs (AMD EPYC).", "Together these used 46 vCPU-minutes."]}}